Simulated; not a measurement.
{"series": "The resistance that guests add to the Σ11 (113)[1-10] symmetric tilt boundary of Rh (fcc)", "what_changes": "the guest", "about": "These values are gathered from the members' own records, and the series may have further members that aren't given here. A pair of members is compared in the methods that have both. The methods disagree on it if two put it in opposite orders, each by more than any stated margin, and it's otherwise too close to tell if one is within that margin. Signs are counted likewise. A percentage is null where the mean size is within the margin. Agreement between methods doesn't show that they're right.", "quantities": [{"quantity": "the added specific resistance at 1.19 guests per nm², in fΩ m²", "methods_and_checks": [{"for": ["Ag", "Al", "B", "C", "Cl", "Cu", "F", "H", "Mg", "Mo", "N", "O", "P", "Ru", "S", "Sc", "Si", "Sn", "Ta", "Ti", "W", "Zn"], "about": "Landauer transmission from plane-wave DFT, in r²SCAN, PBEsol and LAK (the meta-GGA of Lebeda, Aschebrock and Kümmel), across one flat, ordered boundary that r²SCAN relaxed from potentials' proposals. The resistance leaves out the perfect crystals' ballistic one. We found no usable measurement of what a known amount of an impurity adds to a boundary's resistance. On elemental metals' clean boundaries this method missed its lab check, as in earlier studies, since real polycrystals resisted up to several times as much. The guests are an ordered array, relaxed from the lowest site that a dilute search found."}, {"for": ["Co", "Mn", "Ni"], "about": "The resistance leaves out the perfect crystals' ballistic one. We found no usable measurement of what a known amount of an impurity adds to a boundary's resistance. On elemental metals' clean boundaries this method missed its lab check, as in earlier studies, since real polycrystals resisted up to several times as much. The guests are an ordered array, relaxed from the lowest site that a dilute search found."}], "members": [{"member": "Ag", "note": "The clean boundary has 0.194 fΩ m² in r²SCAN. In r²SCAN and PBEsol and LAK this cell or the clean one lacks the second, refined self-consistent run, so their difference is less sure.", "r²SCAN": 0.047, "PBEsol": 0.046, "LAK": 0.049}, {"member": "Al", "note": "The clean boundary has 0.194 fΩ m² in r²SCAN. In r²SCAN and PBEsol and LAK this cell or the clean one lacks the second, refined self-consistent run, so their difference is less sure.", "r²SCAN": 0.051, "PBEsol": 0.052, "LAK": 0.051}, {"member": "B", "note": "The clean boundary has 0.194 fΩ m² in r²SCAN. In r²SCAN and PBEsol and LAK this cell or the clean one lacks the second, refined self-consistent run, so their difference is less sure.", "r²SCAN": 0.011, "PBEsol": 0.01, "LAK": 0.013}, {"member": "C", "note": "The clean boundary has 0.194 fΩ m² in r²SCAN. In PBEsol and LAK this cell or the clean one lacks the second, refined self-consistent run, so their difference is less sure.", "r²SCAN": 0.014, "PBEsol": 0.012, "LAK": 0.016}, {"member": "Cl", "note": "The clean boundary has 0.194 fΩ m² in r²SCAN. In r²SCAN and LAK this cell or the clean one lacks the second, refined self-consistent run, so their difference is less sure.", "r²SCAN": 0.049, "PBEsol": 0.046, "LAK": 0.052}, {"member": "Co", "r²SCAN": 0.031, "PBEsol": 0.022, "LDA": 0.019}, {"member": "Cu", "note": "The clean boundary has 0.194 fΩ m² in r²SCAN. In r²SCAN and PBEsol and LAK this cell or the clean one lacks the second, refined self-consistent run, so their difference is less sure.", "r²SCAN": 0.037, "PBEsol": 0.037, "LAK": 0.036}, {"member": "F", "note": "The clean boundary has 0.194 fΩ m² in r²SCAN. In r²SCAN and PBEsol and LAK this cell or the clean one lacks the second, refined self-consistent run, so their difference is less sure.", "r²SCAN": 0.054, "PBEsol": 0.053, "LAK": 0.055}, {"member": "H", "note": "The clean boundary has 0.194 fΩ m² in r²SCAN. In r²SCAN and LAK this cell or the clean one lacks the second, refined self-consistent run, so their difference is less sure.", "r²SCAN": 0.004, "PBEsol": 0.003, "LAK": 0.005}, {"member": "Mg", "note": "The clean boundary has 0.194 fΩ m² in r²SCAN. In r²SCAN and PBEsol and LAK this cell or the clean one lacks the second, refined self-consistent run, so their difference is less sure.", "r²SCAN": 0.066, "PBEsol": 0.067, "LAK": 0.066}, {"member": "Mn", "r²SCAN": 0.037, "PBEsol": 0.028, "LDA": 0.026}, {"member": "Mo", "note": "The clean boundary has 0.194 fΩ m² in r²SCAN. In r²SCAN the guest hardly binds to this boundary, if at all, so it wouldn't gather there. Its site lies 1.3 Å from the plane. In r²SCAN and PBEsol and LAK this cell or the clean one lacks the second, refined self-consistent run, so their difference is less sure.", "r²SCAN": 0.04, "PBEsol": 0.039, "LAK": 0.04}, {"member": "N", "note": "The clean boundary has 0.194 fΩ m² in r²SCAN. In r²SCAN and PBEsol and LAK this cell or the clean one lacks the second, refined self-consistent run, so their difference is less sure.", "r²SCAN": 0.042, "PBEsol": 0.04, "LAK": 0.045}, {"member": "Ni", "r²SCAN": 0.022, "PBEsol": 0.016, "LDA": 0.016}, {"member": "O", "note": "The clean boundary has 0.194 fΩ m² in r²SCAN. In r²SCAN and PBEsol and LAK this cell or the clean one lacks the second, refined self-consistent run, so their difference is less sure.", "r²SCAN": 0.046, "PBEsol": 0.044, "LAK": 0.048}, {"member": "P", "note": "The clean boundary has 0.194 fΩ m² in r²SCAN. In r²SCAN and PBEsol and LAK this cell or the clean one lacks the second, refined self-consistent run, so their difference is less sure.", "r²SCAN": 0.035, "PBEsol": 0.033, "LAK": 0.037}, {"member": "Ru", "note": "The clean boundary has 0.194 fΩ m² in r²SCAN. In r²SCAN the guest hardly binds to this boundary, if at all, so it wouldn't gather there. Its site lies 2.3 Å from the plane. In r²SCAN and PBEsol and LAK this cell or the clean one lacks the second, refined self-consistent run, so their difference is less sure.", "r²SCAN": 0.014, "PBEsol": 0.013, "LAK": 0.014}, {"member": "S", "note": "The clean boundary has 0.194 fΩ m² in r²SCAN. In r²SCAN and PBEsol and LAK this cell or the clean one lacks the second, refined self-consistent run, so their difference is less sure.", "r²SCAN": 0.039, "PBEsol": 0.038, "LAK": 0.041}, {"member": "Sc", "note": "The clean boundary has 0.194 fΩ m² in r²SCAN. In r²SCAN and PBEsol and LAK this cell or the clean one lacks the second, refined self-consistent run, so their difference is less sure.", "r²SCAN": 0.067, "PBEsol": 0.067, "LAK": 0.066}, {"member": "Si", "note": "The clean boundary has 0.194 fΩ m² in r²SCAN. In r²SCAN and PBEsol and LAK this cell or the clean one lacks the second, refined self-consistent run, so their difference is less sure.", "r²SCAN": 0.055, "PBEsol": 0.055, "LAK": 0.056}, {"member": "Sn", "note": "The clean boundary has 0.194 fΩ m² in r²SCAN. In r²SCAN and PBEsol and LAK this cell or the clean one lacks the second, refined self-consistent run, so their difference is less sure.", "r²SCAN": 0.072, "PBEsol": 0.071, "LAK": 0.073}, {"member": "Ta", "note": "The clean boundary has 0.194 fΩ m² in r²SCAN. In r²SCAN the guest hardly binds to this boundary, if at all, so it wouldn't gather there. Its site lies 1.2 Å from the plane. In r²SCAN and PBEsol and LAK this cell or the clean one lacks the second, refined self-consistent run, so their difference is less sure.", "r²SCAN": 0.046, "PBEsol": 0.046, "LAK": 0.047}, {"member": "Ti", "note": "The clean boundary has 0.194 fΩ m² in r²SCAN. In r²SCAN and PBEsol and LAK this cell or the clean one lacks the second, refined self-consistent run, so their difference is less sure.", "r²SCAN": 0.046, "PBEsol": 0.047, "LAK": 0.047}, {"member": "W", "note": "The clean boundary has 0.194 fΩ m² in r²SCAN. In r²SCAN the guest hardly binds to this boundary, if at all, so it wouldn't gather there. Its site lies 2.3 Å from the plane. In r²SCAN and PBEsol and LAK this cell or the clean one lacks the second, refined self-consistent run, so their difference is less sure.", "r²SCAN": 0.054, "PBEsol": 0.052, "LAK": 0.056}, {"member": "Zn", "note": "The clean boundary has 0.194 fΩ m² in r²SCAN. In r²SCAN and PBEsol and LAK this cell or the clean one lacks the second, refined self-consistent run, so their difference is less sure.", "r²SCAN": 0.047, "PBEsol": 0.048, "LAK": 0.046}], "agreement": {"margin": 0.0058, "PBEsol against r²SCAN": {"on_each_member's_sign": {"agree": 24, "disagree": 0, "too_close_to_tell": 1}, "on_each_pair's_order": {"agree": 239, "disagree": 0, "too_close_to_tell": 61}, "mean_difference": -0.00164, "mean_absolute_difference_as_percent_of_the_mean_size": 4.8, "mean_absolute_difference_in_changes_between_members_as_percent_of_their_mean_size": 13.2}, "LAK against r²SCAN": {"on_each_member's_sign": {"agree": 21, "disagree": 0, "too_close_to_tell": 1}, "on_each_pair's_order": {"agree": 181, "disagree": 0, "too_close_to_tell": 50}, "mean_difference": 0.00105, "mean_absolute_difference_as_percent_of_the_mean_size": 3.1, "mean_absolute_difference_in_changes_between_members_as_percent_of_their_mean_size": 6.9}, "LDA against r²SCAN": {"on_each_member's_sign": {"agree": 3, "disagree": 0}, "on_each_pair's_order": {"agree": 2, "disagree": 0, "too_close_to_tell": 1}, "mean_difference": -0.00967, "mean_absolute_difference_as_percent_of_the_mean_size": 32.2, "mean_absolute_difference_in_changes_between_members_as_percent_of_their_mean_size": 40.0}}}, {"quantity": "the added specific resistance at 2.78 guests per nm², in fΩ m²", "methods_and_checks": [{"for": ["Ag", "Al", "B", "C", "Cl", "Cu", "F", "H", "Mg", "Mo", "N", "O", "P", "Ru", "S", "Sc", "Si", "Sn", "Ta", "Ti", "W", "Zn"], "about": "Landauer transmission from plane-wave DFT, in r²SCAN, PBEsol and LAK (the meta-GGA of Lebeda, Aschebrock and Kümmel), across one flat, ordered boundary that r²SCAN relaxed from potentials' proposals. The resistance leaves out the perfect crystals' ballistic one. We found no usable measurement of what a known amount of an impurity adds to a boundary's resistance. On elemental metals' clean boundaries this method missed its lab check, as in earlier studies, since real polycrystals resisted up to several times as much. The guests are an ordered array, relaxed from the lowest site that a dilute search found."}, {"for": ["Co", "Mn", "Ni"], "about": "The resistance leaves out the perfect crystals' ballistic one. We found no usable measurement of what a known amount of an impurity adds to a boundary's resistance. On elemental metals' clean boundaries this method missed its lab check, as in earlier studies, since real polycrystals resisted up to several times as much. The guests are an ordered array, relaxed from the lowest site that a dilute search found."}], "members": [{"member": "Ag", "note": "The clean boundary has 0.194 fΩ m² in r²SCAN. In r²SCAN and PBEsol and LAK this cell or the clean one lacks the second, refined self-consistent run, so their difference is less sure.", "r²SCAN": 0.126, "PBEsol": 0.124, "LAK": 0.126}, {"member": "Al", "note": "The clean boundary has 0.194 fΩ m² in r²SCAN. In r²SCAN and PBEsol and LAK this cell or the clean one lacks the second, refined self-consistent run, so their difference is less sure.", "r²SCAN": 0.133, "PBEsol": 0.137, "LAK": 0.129}, {"member": "B", "note": "The clean boundary has 0.194 fΩ m² in r²SCAN. In r²SCAN and PBEsol and LAK this cell or the clean one lacks the second, refined self-consistent run, so their difference is less sure.", "r²SCAN": 0.031, "PBEsol": 0.027, "LAK": 0.034}, {"member": "C", "note": "The clean boundary has 0.194 fΩ m² in r²SCAN.", "r²SCAN": 0.04, "PBEsol": 0.037, "LAK": 0.045}, {"member": "Cl", "note": "The clean boundary has 0.194 fΩ m² in r²SCAN.", "r²SCAN": 0.133, "PBEsol": 0.129, "LAK": 0.137}, {"member": "Co", "r²SCAN": 0.076, "PBEsol": 0.05, "LDA": 0.043}, {"member": "Cu", "note": "The clean boundary has 0.194 fΩ m² in r²SCAN. In r²SCAN and PBEsol and LAK this cell or the clean one lacks the second, refined self-consistent run, so their difference is less sure.", "r²SCAN": 0.088, "PBEsol": 0.089, "LAK": 0.085}, {"member": "F", "note": "The clean boundary has 0.194 fΩ m² in r²SCAN.", "r²SCAN": 0.135, "PBEsol": 0.133, "LAK": 0.136}, {"member": "H", "note": "The clean boundary has 0.194 fΩ m² in r²SCAN.", "r²SCAN": 0.008, "PBEsol": 0.008, "LAK": 0.009}, {"member": "Mg", "note": "The clean boundary has 0.194 fΩ m² in r²SCAN. In r²SCAN and PBEsol and LAK this cell or the clean one lacks the second, refined self-consistent run, so their difference is less sure.", "r²SCAN": 0.196, "PBEsol": 0.2, "LAK": 0.19}, {"member": "Mn", "r²SCAN": 0.091, "PBEsol": 0.068, "LDA": 0.062}, {"member": "Mo", "note": "The clean boundary has 0.194 fΩ m² in r²SCAN. In r²SCAN the guest hardly binds to this boundary, if at all, so it wouldn't gather there. Its site lies 1.3 Å from the plane. In r²SCAN and PBEsol and LAK this cell or the clean one lacks the second, refined self-consistent run, so their difference is less sure.", "r²SCAN": 0.092, "PBEsol": 0.089, "LAK": 0.094}, {"member": "N", "note": "The clean boundary has 0.194 fΩ m² in r²SCAN. In r²SCAN and PBEsol and LAK this cell or the clean one lacks the second, refined self-consistent run, so their difference is less sure.", "r²SCAN": 0.081, "PBEsol": 0.076, "LAK": 0.085}, {"member": "Ni", "r²SCAN": 0.049, "PBEsol": 0.035, "LDA": 0.035}, {"member": "O", "note": "The clean boundary has 0.194 fΩ m² in r²SCAN.", "r²SCAN": 0.1, "PBEsol": 0.094, "LAK": 0.105}, {"member": "P", "note": "The clean boundary has 0.194 fΩ m² in r²SCAN. In r²SCAN and PBEsol and LAK this cell or the clean one lacks the second, refined self-consistent run, so their difference is less sure.", "r²SCAN": 0.094, "PBEsol": 0.09, "LAK": 0.099}, {"member": "Ru", "note": "The clean boundary has 0.194 fΩ m² in r²SCAN. In r²SCAN the guest hardly binds to this boundary, if at all, so it wouldn't gather there. Its site lies 2.3 Å from the plane. In r²SCAN and PBEsol and LAK this cell or the clean one lacks the second, refined self-consistent run, so their difference is less sure.", "r²SCAN": 0.029, "PBEsol": 0.029, "LAK": 0.03}, {"member": "S", "note": "The clean boundary has 0.194 fΩ m² in r²SCAN. In r²SCAN and PBEsol and LAK this cell or the clean one lacks the second, refined self-consistent run, so their difference is less sure.", "r²SCAN": 0.12, "PBEsol": 0.114, "LAK": 0.126}, {"member": "Sc", "note": "The clean boundary has 0.194 fΩ m² in r²SCAN. In r²SCAN and PBEsol and LAK this cell or the clean one lacks the second, refined self-consistent run, so their difference is less sure.", "r²SCAN": 0.172, "PBEsol": 0.173, "LAK": 0.168}, {"member": "Si", "note": "The clean boundary has 0.194 fΩ m² in r²SCAN. In r²SCAN and PBEsol and LAK this cell or the clean one lacks the second, refined self-consistent run, so their difference is less sure.", "r²SCAN": 0.139, "PBEsol": 0.141, "LAK": 0.137}, {"member": "Sn", "note": "The clean boundary has 0.194 fΩ m² in r²SCAN. In r²SCAN and PBEsol and LAK this cell or the clean one lacks the second, refined self-consistent run, so their difference is less sure.", "r²SCAN": 0.202, "PBEsol": 0.203, "LAK": 0.198}, {"member": "Ta", "note": "The clean boundary has 0.194 fΩ m² in r²SCAN. In r²SCAN the guest hardly binds to this boundary, if at all, so it wouldn't gather there. Its site lies 1.2 Å from the plane. In r²SCAN and PBEsol and LAK this cell or the clean one lacks the second, refined self-consistent run, so their difference is less sure.", "r²SCAN": 0.11, "PBEsol": 0.11, "LAK": 0.112}, {"member": "Ti", "note": "The clean boundary has 0.194 fΩ m² in r²SCAN. In r²SCAN and PBEsol and LAK this cell or the clean one lacks the second, refined self-consistent run, so their difference is less sure.", "r²SCAN": 0.115, "PBEsol": 0.116, "LAK": 0.114}, {"member": "W", "note": "The clean boundary has 0.194 fΩ m² in r²SCAN. In r²SCAN the guest hardly binds to this boundary, if at all, so it wouldn't gather there. Its site lies 2.3 Å from the plane. In r²SCAN and PBEsol and LAK this cell or the clean one lacks the second, refined self-consistent run, so their difference is less sure.", "r²SCAN": 0.118, "PBEsol": 0.116, "LAK": 0.121}, {"member": "Zn", "note": "The clean boundary has 0.194 fΩ m² in r²SCAN. In r²SCAN and PBEsol and LAK this cell or the clean one lacks the second, refined self-consistent run, so their difference is less sure.", "r²SCAN": 0.122, "PBEsol": 0.125, "LAK": 0.117}], "agreement": {"margin": 0.0058, "PBEsol against r²SCAN": {"on_each_member's_sign": {"agree": 25, "disagree": 0}, "on_each_pair's_order": {"agree": 271, "disagree": 1, "too_close_to_tell": 28}, "mean_difference": -0.00348, "mean_absolute_difference_as_percent_of_the_mean_size": 4.7, "mean_absolute_difference_in_changes_between_members_as_percent_of_their_mean_size": 13.0}, "LAK against r²SCAN": {"on_each_member's_sign": {"agree": 22, "disagree": 0}, "on_each_pair's_order": {"agree": 209, "disagree": 0, "too_close_to_tell": 22}, "mean_difference": 0.000591, "mean_absolute_difference_as_percent_of_the_mean_size": 3.0, "mean_absolute_difference_in_changes_between_members_as_percent_of_their_mean_size": 7.6}, "LDA against r²SCAN": {"on_each_member's_sign": {"agree": 3, "disagree": 0}, "on_each_pair's_order": {"agree": 3, "disagree": 0}, "mean_difference": -0.0253, "mean_absolute_difference_as_percent_of_the_mean_size": 35.2, "mean_absolute_difference_in_changes_between_members_as_percent_of_their_mean_size": 45.2}}}, {"quantity": "the added specific resistance at 8.35 guests per nm², in fΩ m²", "methods_and_checks": [{"for": ["Ag", "Al", "B", "C", "Cl", "Cu", "F", "H", "Mg", "Mo", "N", "O", "P", "Ru", "S", "Sc", "Si", "Sn", "Ta", "Ti", "W", "Zn"], "about": "Landauer transmission from plane-wave DFT, in r²SCAN, PBEsol and LAK (the meta-GGA of Lebeda, Aschebrock and Kümmel), across one flat, ordered boundary that r²SCAN relaxed from potentials' proposals. The resistance leaves out the perfect crystals' ballistic one. We found no usable measurement of what a known amount of an impurity adds to a boundary's resistance. On elemental metals' clean boundaries this method missed its lab check, as in earlier studies, since real polycrystals resisted up to several times as much. The guests are an ordered array, relaxed from the lowest site that a dilute search found."}, {"for": ["Co", "Mn", "Ni"], "about": "The resistance leaves out the perfect crystals' ballistic one. We found no usable measurement of what a known amount of an impurity adds to a boundary's resistance. On elemental metals' clean boundaries this method missed its lab check, as in earlier studies, since real polycrystals resisted up to several times as much. The guests are an ordered array, relaxed from the lowest site that a dilute search found."}], "members": [{"member": "Ag", "note": "The clean boundary has 0.194 fΩ m² in r²SCAN. In r²SCAN and PBEsol and LAK this cell or the clean one lacks the second, refined self-consistent run, so their difference is less sure.", "r²SCAN": 0.354, "PBEsol": 0.352, "LAK": 0.346}, {"member": "Al", "note": "The clean boundary has 0.194 fΩ m² in r²SCAN. In r²SCAN and PBEsol and LAK this cell or the clean one lacks the second, refined self-consistent run, so their difference is less sure.", "r²SCAN": 0.426, "PBEsol": 0.421, "LAK": 0.423}, {"member": "B", "note": "The clean boundary has 0.194 fΩ m² in r²SCAN. In r²SCAN and PBEsol and LAK this cell or the clean one lacks the second, refined self-consistent run, so their difference is less sure.", "r²SCAN": 0.158, "PBEsol": 0.153, "LAK": 0.165}, {"member": "C", "note": "The clean boundary has 0.194 fΩ m² in r²SCAN.", "r²SCAN": 0.235, "PBEsol": 0.23, "LAK": 0.241}, {"member": "Cl", "note": "The clean boundary has 0.194 fΩ m² in r²SCAN.", "r²SCAN": 0.365, "PBEsol": 0.35, "LAK": 0.382}, {"member": "Co", "r²SCAN": 0.228, "PBEsol": 0.147, "LDA": 0.129}, {"member": "Cu", "note": "The clean boundary has 0.194 fΩ m² in r²SCAN. In r²SCAN and PBEsol and LAK this cell or the clean one lacks the second, refined self-consistent run, so their difference is less sure.", "r²SCAN": 0.195, "PBEsol": 0.192, "LAK": 0.196}, {"member": "F", "note": "The clean boundary has 0.194 fΩ m² in r²SCAN. From its start at the searched site the grains slid by 1.4 Å, and neighbours' distances changed by up to 1.0 Å. So the boundary has changed its form, and the added resistance includes that.", "r²SCAN": 0.416, "PBEsol": 0.373, "LAK": 0.447}, {"member": "H", "note": "The clean boundary has 0.194 fΩ m² in r²SCAN.", "r²SCAN": 0.039, "PBEsol": 0.037, "LAK": 0.04}, {"member": "Mg", "note": "The clean boundary has 0.194 fΩ m² in r²SCAN. In r²SCAN and PBEsol and LAK this cell or the clean one lacks the second, refined self-consistent run, so their difference is less sure.", "r²SCAN": 0.518, "PBEsol": 0.505, "LAK": 0.517}, {"member": "Mn", "r²SCAN": 0.318, "PBEsol": 0.235, "LDA": 0.203}, {"member": "Mo", "note": "The clean boundary has 0.194 fΩ m² in r²SCAN. In r²SCAN the guest hardly binds to this boundary, if at all, so it wouldn't gather there. Its site lies 1.3 Å from the plane. In r²SCAN and PBEsol and LAK this cell or the clean one lacks the second, refined self-consistent run, so their difference is less sure.", "r²SCAN": 0.299, "PBEsol": 0.288, "LAK": 0.313}, {"member": "N", "note": "The clean boundary has 0.194 fΩ m² in r²SCAN. In r²SCAN and PBEsol and LAK this cell or the clean one lacks the second, refined self-consistent run, so their difference is less sure.", "r²SCAN": 0.323, "PBEsol": 0.314, "LAK": 0.328}, {"member": "Ni", "r²SCAN": 0.141, "PBEsol": 0.078, "LDA": 0.079}, {"member": "O", "note": "The clean boundary has 0.194 fΩ m² in r²SCAN.", "r²SCAN": 0.288, "PBEsol": 0.268, "LAK": 0.306}, {"member": "P", "note": "The clean boundary has 0.194 fΩ m² in r²SCAN. From its start at the searched site the grains slid by 0.8 Å, and neighbours' distances changed by up to 0.8 Å. So the boundary has changed its form, and the added resistance includes that. In r²SCAN and PBEsol and LAK this cell or the clean one lacks the second, refined self-consistent run, so their difference is less sure.", "r²SCAN": 0.315, "PBEsol": 0.309, "LAK": 0.326}, {"member": "Ru", "note": "The clean boundary has 0.194 fΩ m² in r²SCAN. In r²SCAN the guest hardly binds to this boundary, if at all, so it wouldn't gather there. Its site lies 2.3 Å from the plane. In r²SCAN and PBEsol and LAK this cell or the clean one lacks the second, refined self-consistent run, so their difference is less sure.", "r²SCAN": 0.088, "PBEsol": 0.086, "LAK": 0.088}, {"member": "S", "note": "The clean boundary has 0.194 fΩ m² in r²SCAN. From its start at the searched site the grains slid by 0.8 Å, and neighbours' distances changed by up to 1.0 Å. So the boundary has changed its form, and the added resistance includes that. In r²SCAN and PBEsol and LAK this cell or the clean one lacks the second, refined self-consistent run, so their difference is less sure.", "r²SCAN": 0.319, "PBEsol": 0.316, "LAK": 0.322}, {"member": "Sc", "note": "The clean boundary has 0.194 fΩ m² in r²SCAN. In r²SCAN and PBEsol and LAK this cell or the clean one lacks the second, refined self-consistent run, so their difference is less sure.", "r²SCAN": 0.742, "PBEsol": 0.701, "LAK": 0.772}, {"member": "Si", "note": "The clean boundary has 0.194 fΩ m² in r²SCAN. From its start at the searched site the grains slid by 0.6 Å, and neighbours' distances changed by up to 0.3 Å. So the boundary has changed its form, and the added resistance includes that. In r²SCAN and PBEsol and LAK this cell or the clean one lacks the second, refined self-consistent run, so their difference is less sure.", "r²SCAN": 0.332, "PBEsol": 0.33, "LAK": 0.333}, {"member": "Sn", "note": "The clean boundary has 0.194 fΩ m² in r²SCAN. In r²SCAN and PBEsol and LAK this cell or the clean one lacks the second, refined self-consistent run, so their difference is less sure.", "r²SCAN": 0.564, "PBEsol": 0.549, "LAK": 0.573}, {"member": "Ta", "note": "The clean boundary has 0.194 fΩ m² in r²SCAN. In r²SCAN the guest hardly binds to this boundary, if at all, so it wouldn't gather there. Its site lies 1.2 Å from the plane. In r²SCAN and PBEsol and LAK this cell or the clean one lacks the second, refined self-consistent run, so their difference is less sure.", "r²SCAN": 0.45, "PBEsol": 0.43, "LAK": 0.478}, {"member": "Ti", "note": "The clean boundary has 0.194 fΩ m² in r²SCAN. In r²SCAN and PBEsol and LAK this cell or the clean one lacks the second, refined self-consistent run, so their difference is less sure.", "r²SCAN": 0.468, "PBEsol": 0.452, "LAK": 0.477}, {"member": "W", "note": "The clean boundary has 0.194 fΩ m² in r²SCAN. In r²SCAN the guest hardly binds to this boundary, if at all, so it wouldn't gather there. Its site lies 2.3 Å from the plane. In r²SCAN and PBEsol and LAK this cell or the clean one lacks the second, refined self-consistent run, so their difference is less sure.", "r²SCAN": 0.555, "PBEsol": 0.531, "LAK": 0.589}, {"member": "Zn", "note": "The clean boundary has 0.194 fΩ m² in r²SCAN. In r²SCAN and PBEsol and LAK this cell or the clean one lacks the second, refined self-consistent run, so their difference is less sure.", "r²SCAN": 0.352, "PBEsol": 0.344, "LAK": 0.354}], "agreement": {"margin": 0.0058, "PBEsol against r²SCAN": {"on_each_member's_sign": {"agree": 25, "disagree": 0}, "on_each_pair's_order": {"agree": 286, "disagree": 5, "too_close_to_tell": 9}, "mean_difference": -0.0199, "mean_absolute_difference_as_percent_of_the_mean_size": 5.9, "mean_absolute_difference_in_changes_between_members_as_percent_of_their_mean_size": 13.0}, "LAK against r²SCAN": {"on_each_member's_sign": {"agree": 22, "disagree": 0}, "on_each_pair's_order": {"agree": 223, "disagree": 2, "too_close_to_tell": 6}, "mean_difference": 0.00977, "mean_absolute_difference_as_percent_of_the_mean_size": 3.1, "mean_absolute_difference_in_changes_between_members_as_percent_of_their_mean_size": 7.3}, "LDA against r²SCAN": {"on_each_member's_sign": {"agree": 3, "disagree": 0}, "on_each_pair's_order": {"agree": 3, "disagree": 0}, "mean_difference": -0.092, "mean_absolute_difference_as_percent_of_the_mean_size": 40.2, "mean_absolute_difference_in_changes_between_members_as_percent_of_their_mean_size": 29.9}}}]}